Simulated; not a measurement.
{"formula": "LaIr2SnAs", "space_group": "P4/nmm", "property": "plasma frequency and Fermi velocity", "method": {"name": "r²SCAN", "program": "The DFT code and BoltzTraP2 26.3.1", "known_error": "In our tests on 28 metals, its plasma frequencies missed the measured ones by 13% in the median and were mostly too high, most of all in the magnets Fe and FeSn, at 1.7 and 2.6 times the measured."}, "notes": ["BoltzTraP2 interpolated the bands from 252 irreducible k-points. The sums over the Fermi surface are at 300 K, without spin–orbit coupling. The plasma frequency is Drude's, unscreened. All electrons are taken to have one mean free path λ, which isn't calculated. Correlations that make electrons heavier are left out."], "structure": {"origin_choice": 2, "cell": {"a": 4.488, "c": 10.171}, "sites": [["La", "2c", 0.25, 0.25, 0.2684], ["Ir", "2a", 0.75, 0.25, 0], ["Ir", "2c", 0.25, 0.25, 0.6016], ["Sn", "2c", 0.25, 0.25, 0.8622], ["As", "2b", 0.75, 0.25, 0.5]], "relaxed_in": "r²SCAN", "starting_structure": "a calculated one from the Open Quantum Materials Database"}, "values": {"plasma_frequency_eV": 3.54, "rms_fermi_velocity_1e5_m_per_s": 5.57, "resistivity_times_mean_free_path_1e-16_ohm_m2": 22.7, "lowest_plasma_frequency_eV": 2.52, "highest_plasma_frequency_eV": 3.96, "resistivity_times_mean_free_path_along_best_axis_1e-16_ohm_m2": 18.2, "resistivity_times_mean_free_path_along_worst_axis_1e-16_ohm_m2": 45.2}, "ground_state": {"method": "r²SCAN", "program": "dft", "energy_above_hull_meV_per_atom": 21, "magnetic_order": "none"}, "notes_on_the_results": {"notes": ["The plasma frequency is 3.96 eV in the ab plane and 2.52 along c, with a root mean square of 3.54. On their own k-mesh, these sums have 0.32 states per eV and atom at the Fermi level.", "The resistivity times λ is 18.2 × 10⁻¹⁶ Ω m² in the ab plane and 45.2 along c, with a harmonic mean of 22.7."]}, "run_times": {"this_property": ["r²SCAN single point with band energies (10 atoms, 216 k-points, bands at 50 k-points): 23 s on 4 vCPUs (AMD EPYC).", "r²SCAN single point with band energies, 4 runs (10 atoms, 216 k-points): from 14 s (bands at 115 k-points) to 25 s (bands at 320 k-points) on 16 vCPUs (AMD EPYC), summing to 77 s.", "BoltzTraP2, band interpolation and Boltzmann transport, 3 runs (10 atoms, 5 bands): from 4 s (50 irreducible k-points) to 5 s (252 irreducible k-points) on 4 vCPUs (AMD EPYC), summing to 13 s.", "Together these used 23 vCPU-minutes."]}}